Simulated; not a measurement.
{"formula": "LiGaTe2", "space_group": "I-42d", "property": "an insulator's gap by GW with its levels iterated, and r²SCAN's screening held", "method": {"name": "evGW₀, starting from the crystal as relaxed in r²SCAN+rVV10", "program": "VASP 6.6.1; our DFT code", "as_run": ["evGW₀, by VASP on top of our DFT code's G₀W₀, on the structure that r²SCAN+rVV10 relaxed in our DFT code, without spin–orbit coupling or phonons. The levels in G are iterated, while the orbitals and the screening stay r²SCAN's."], "by_quantity": ["band gap, least direct gap: evGW₀"], "in_general": "The quasiparticle levels are put back into the Green's function until they reproduce themselves, while the orbitals and the screening stay r²SCAN's. That suits s and p semiconductors, and fails where r²SCAN's bands are poor. Spin–orbit coupling and phonons are left out. On nine simple solids it missed measured gaps, with phonons' effect removed, by 0.1 eV on average and 0.4 at worst. Our DFT code calculates the first step and VASP the further cycles. Our own scripts extrapolate the first step in plane waves and k-points, add the cycles' change, and interpolate onto denser bands."}, "notes": ["evGW₀, by VASP on top of our DFT code's G₀W₀, on the structure that r²SCAN+rVV10 relaxed in our DFT code, without spin–orbit coupling or phonons. The levels in G are iterated, while the orbitals and the screening stay r²SCAN's."], "values": {"band_gap_by_evGW₀_in_eV": 3.09, "least_direct_gap_by_evGW₀_in_eV": 3.19}, "structure": {"cell": {"a": 6.335, "c": 11.754}, "sites": [["Li", "4a", 0, 0, 0], ["Ga", "4b", 0, 0, 0.5], ["Te", "8d", 0.2654, 0.25, 0.125]], "relaxed_in": "r²SCAN+rVV10", "starting_structure": "a calculated one from the Materials Project"}, "notes_on_the_results": {"notes": ["Band gap by evGW₀: 3.09 eV, indirect, from Γ to the zone-boundary point k = (0, 0, 1). The least direct gap is 3.19 eV, at Γ. Here k is in the reciprocal axes of the conventional cell.", "Between the two edge states r²SCAN gives a gap of 2.05 eV, one step of GW from it gives 2.96 and evGW₀ gives 3.09.", "One step keeps only the share Z of the correction, 0.77 at the top and 0.79 at the bottom, and iterating the levels restores part of the rest.", "Convergence: the first step is our DFT code's, extrapolated in its k-mesh and basis, with a remainder that is fitted to higher cutoffs in small cells. What the cycles add to it is VASP's, on 16 k-points with the screening cut off at 100 eV. The numerical error is about ±0.08 eV, its largest part from the first step's extrapolations.", "Spin–orbit coupling narrows r²SCAN's gap by 0.22 eV, which isn't included."], "on_the_method": {"caveats": ["The numerical error is about ±0.08 eV, its largest part from the first step's extrapolations."], "uncertainty_of_the_calculation": {"band gap": "0.08 eV"}}}, "run_times": {"this_calculation": ["Our DFT code, G₀W₀@r²SCAN quasiparticle energies with their ground state, 5 runs (8 atoms): from 7 s (4 k-points, 583 bands, 100 eV screening cutoff) to 50 s (32 k-points, 583 bands, 100 eV screening cutoff) on 4 vCPUs (AMD EPYC), summing to 2.1 min.", "Our DFT code, G₀W₀@r²SCAN quasiparticle energies with their ground state (8 atoms, 4 k-points, 2,301 bands, 260 eV screening cutoff): 44 s on 16 vCPUs (AMD EPYC).", "Our DFT code, r²SCAN+rVV10 single point with band energies (8 atoms, 36 k-points, bands at 5 k-points): 6 s on 4 vCPUs (Intel Xeon 6975P-C).", "Our DFT code, r²SCAN single point, 2 runs (8 atoms): 9 s (36 k-points) and 10 s (200 k-points) on 4 vCPUs.", "Our DFT code, r²SCAN single point with band energies, 3 runs (8 atoms, 36 k-points): from 6 s (bands at 2 k-points) to 13 s (bands at 49 k-points) on 4 vCPUs, summing to 29 s.", "Our DFT code, r²SCAN+SOC single point with band energies (8 atoms, 36 k-points, with a search for the band edges over many further k-points): 4 s on one H100 GPU."]}}